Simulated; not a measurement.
{"formula": "Ba3Pb5", "space_group": "Cmcm", "property": "electric field gradients and quadrupole couplings", "method": {"name": "r²SCAN", "program": "dft", "known_error": "In our tests on 74 crystals, 83 quadrupole couplings of various elements lay typically 10% from the measured ones, and within 25% four times in five, though small ones can be far off."}, "notes": ["The gradients are for atoms at rest. Vzz is the tensor's principal value of largest size. A coupling is the size of eQVzz/h, for the isotope's tabulated quadrupole moment Q (Stone, IAEA, INDC(NDS)-0833, 2021). A site's number counts its element's sites in the structure's order.", "Spin–orbit coupling is left out, which can move the gradients at and beside Pb. In our tests it moved some heavy elements' by next to nothing, and Bi's in Bi₂Se₃ by over half.", "We haven't compared a gradient at Pb1, Pb2 and Pb3 with measurement, so the known error doesn't cover it."], "caution": "Some of these results are doubtful; see the notes after them.", "structure": {"cell": {"a": 11.305, "b": 9.227, "c": 11.459}, "sites": [["Ba", "4c", 0, 0.1401, 0.25], ["Ba", "8e", 0.2945, 0, 0], ["Pb", "4c", 0, 0.5439, 0.25], ["Pb", "8f", 0, 0.1944, 0.5556], ["Pb", "8g", 0.1984, 0.7872, 0.25]], "relaxed_in": "r²SCAN", "starting_structure": "a measured one from the Crystallography Open Database"}, "values": {"sites": {"Ba1": {"Vzz_1e21_V_per_m2": -2.15, "asymmetry": 0.86, "Vzz_axis": "along b (towards a neighbouring Pb)", "isotope": "137Ba", "quadrupole_coupling_size_MHz": 12.3, "highest_NQR_line_MHz": 6.83}, "Ba2": {"Vzz_1e21_V_per_m2": 1.4, "asymmetry": 0.88, "Vzz_axis": "at 75° to its shortest bond (to Pb)", "isotope": "137Ba", "quadrupole_coupling_size_MHz": 7.97, "highest_NQR_line_MHz": 4.48}, "Pb1": {"Vzz_1e21_V_per_m2": -21.4, "asymmetry": 0.42}, "Pb2": {"Vzz_1e21_V_per_m2": -24.0, "asymmetry": 0.98}, "Pb3": {"Vzz_1e21_V_per_m2": -12.0, "asymmetry": 0.92}}}, "ground_state": {"method": "r²SCAN", "program": "dft", "energy_above_hull_meV_per_atom": 5, "magnetic_order": "none"}, "notes_on_the_results": {"notes": ["At Ba2, a coarser mesh of k-points changes the gradient by 6%.", "At Pb1, Pb2 and Pb3, a coarser mesh of k-points may change the gradient by up to a quarter, or by 0.04 × 10²¹ V/m² where it is small.", "Where the asymmetry is near 1, Vzz's sign and axis say little."]}, "run_times": {"this_property": ["r²SCAN single point with electric field gradients, 2 runs (16 atoms): 19 s (144 k-points) and 26 s (360 k-points) on 16 vCPUs (AMD EPYC)."]}}